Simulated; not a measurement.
{"formula": "BaSrAg2Zn2", "space_group": "P-3m1", "property": "orbital make-up of the electronic states", "method": {"name": "r²SCAN, with Löwdin's projections of the states", "program": "our DFT code", "known_error": "In our tests on 61 crystals, our DFT code and VASP agreed within 0.05 eV on a centre and 1 point on a share nine times in ten, but another choice of orbitals often changes a share by 10 to 60% of itself, and typically moves a centre by 0.1 eV, or by 0.3 for an early metal's d and 0.7 for a metal's p."}, "notes": ["Our DFT code projects the states on free atoms' orbitals, made orthogonal by Löwdin's method, and our own script averages over energy, so counts and shares are approximate.", "A shell's centre is the mean energy of the middle 80% of its filled states, over all its element's atoms, and its marks are the means around their 10% and 90% points. Its count includes its share of the bonds, so a formally empty shell has one too.", "In our tests against measurement (in arXiv:1505.05245 and arXiv:2007.11150), r²SCAN put the d states of Zn and Cd 1.6 to 3.2 eV too high.", "Energies are from the Fermi level, and states are counted down to −12 eV, or −17 for Ba 5p and Zn 3d. A shell may have gaps between its marks, so its centre is a mean and needn't be a level. Weight in a distant band can pull a mark far out, and the centre too.", "Densities of states are of both spins, and are converged to about 5%, except beside narrow peaks and in dips. Those at the Fermi level are averaged over about 0.1 eV, so beside a steep edge they take in its tail.", "The empty d shells of Ba and Sr are projected on for the shares, and not for the counts.", "The d shells of Ba and Sr are wide enough to take in part of the neighbours' states, so their weight at the Fermi level can be too high.", "These states are calculated without spin–orbit coupling, which would split Ba 5p."], "caution": "Some of these results are doubtful; see the notes after them.", "values": {"filled_shells": {"Ba 5p": {"electrons_per_atom": 6.0, "centre_eV": -14.12, "lower_mark_eV": -14.3, "upper_mark_eV": -14.0}, "Ag 4d": {"electrons_per_atom": 9.9, "centre_eV": -5.07, "lower_mark_eV": -5.6, "upper_mark_eV": -4.7}, "Zn 3d": {"electrons_per_atom": 10.0, "centre_eV": -7.51, "lower_mark_eV": -7.6, "upper_mark_eV": -7.4}}, "states_at_the_fermi_level_per_eV_per_atom": 0.57, "mean_states_per_eV_per_atom_in_ranges_from_the_fermi_level": {"−1.5 to 0 eV": 0.38, "−0.3 to 0 eV": 0.6, "0 to 0.3 eV": 0.6, "0 to 1.5 eV": 0.72}, "shares_at_the_fermi_level_percent": {"Ba 5d": 25, "Sr 4d": 21, "Ag 4d": 2, "the rest": 52}, "states_at_the_fermi_level_per_eV_per_atom_of_its_element": {"Ba 5d": 0.87, "Sr 4d": 0.71, "Ag 4d": 0.029, "Zn 3d": 0.004}}, "structure": {"cell": {"a": 4.653, "c": 8.77}, "sites": [["Ba", "1a", 0, 0, 0], ["Sr", "1b", 0, 0, 0.5], ["Ag", "2d", "1/3", "2/3", 0.2682], ["Zn", "2d", "1/3", "2/3", 0.7321]], "relaxed_in": "r²SCAN", "starting_structure": "a calculated one from the Alexandria database"}, "ground_state": {"method": "r²SCAN", "program": "our DFT code", "energy_above_hull_meV_per_atom": 18, "magnetic_order": "none"}, "notes_on_the_results": {"notes": ["Within 1.5 eV of the Fermi level the density of states, per eV and atom and averaged over about 0.1 eV, is highest (1.01) at +0.45 eV. It stays above half of that from −0.33 to +1.08 eV. Within 1.5 eV of the Fermi level it is lowest (0.23) at −0.90 eV.", "The rest of the states lies in shells that aren't named, such as most elements' outer s, or in no orbital, as between the atoms. At the Fermi level it is so large that the named shells are a poor description. Most metals' empty p shells aren't projected on, so their neighbours' counts and shares take in part of that weight."]}, "run_times": {"this_property": ["Our DFT code, r²SCAN single point with density of states, 2 runs (6 atoms, 324 k-points, 2,048-point k-mesh for the density of states): 12 to 14 s each on 16 vCPUs (AMD EPYC).", "Of these, the runs added for the analysis of the shells (methods run: r²SCAN) used 3.2 vCPU-minutes.", "Of these, the runs added for the analysis of the Fermi level (methods run: r²SCAN) used 3.7 vCPU-minutes.", "A calculation may also rest on runs that weren't added for it."]}}